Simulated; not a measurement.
{"formula": "K2BaPbBi2", "space_group": "Pmc2_1", "property": "relaxed structure and formation energy", "method": {"name": "r²SCAN+rVV10", "program": "dft"}, "notes": ["The hull is built from a list of measured and predicted phases of these elements, in the same method. Most of those were relaxed by a learned potential and then loosely by DFT, which in a few left the potential's cell as it was.", "Without spin–orbit coupling, which lowers free atoms of Tl, Pb, Bi and Po, the cohesive energy is too high.", "A label such as K1 counts that element's sites, in the structure's order.", "The formation energy is relative to bcc K, bcc Ba, fcc Pb and rhombohedral Bi.", "Our list of phases has no other structure of this formula, so none was compared.", "Without spin–orbit coupling, the gap in r²SCAN+rVV10 of a compound of Pb, Bi or Po can be far wider than the real one, as it is in PbTe and Bi₂Te₃.", "With spin–orbit coupling a gap in r²SCAN+rVV10 is usually too narrow, so it needn't be nearer the real one than the gap without."], "caution": "Some of these results are doubtful; see the notes after them.", "values": {"formation_energy_eV_per_atom": -0.663, "energy_above_hull_meV_per_atom": 12, "cohesive_energy_eV_per_atom": 2.71, "band_gap_eV": 0.23, "gap_is_direct": false, "least_direct_gap_eV": 0.58, "density_g_per_cm3": 5.83, "volume_Å3_per_atom": 39.92, "magnetic_order": "none", "formation_energy_with_spin_orbit_eV_per_atom": -0.666, "band_gap_with_spin_orbit_eV": 0.0, "states_at_fermi_level_with_spin_orbit_per_eV_per_atom": null, "dimensions_of_bonding": 3, "is_polar": true, "nearest_neighbours_Å": {"Pb–Bi": 3.1, "Ba–Bi": 3.47, "K–Bi": 3.51}, "neighbours": {"K1": "4 Bi (1 at 3.51, 2 at 3.59 and 1 at 3.74 Å), 2 Pb at 3.67 Å, 1 Ba at 3.92 Å and 4 K (2 at 4.05 and 2 at 4.12 Å)", "K2": "5 Bi (2 at 3.72, 1 at 3.86 and 2 at 3.95 Å), 1 Pb at 3.91 Å, 4 K (2 at 4.05 and 2 at 4.12 Å) and 2 Ba at 4.43 Å [1 more Pb at 4.53 Å]", "Ba": "5 Bi (1 at 3.47, 2 at 3.58 and 2 at 3.68 Å), 3 K (1 at 3.92 and 2 at 4.43 Å) and 4 Pb (2 at 4.02 and 2 at 4.25 Å)", "Pb": "4 Bi (1 at 3.10, 2 at 3.21 and 1 at 3.83 Å), 3 K (2 at 3.67 and 1 at 3.91 Å) and 2 Ba at 4.02 Å [2 more Ba at 4.25 Å]", "Bi1": "2 Pb at 3.21 Å, 1 Ba at 3.47 Å and 6 K at 3.51 to 3.95 Å", "Bi2": "2 Pb at 3.10 and 3.83 Å, 4 Ba (2 at 3.58 and 2 at 3.68 Å) and 3 K (2 at 3.59 and 1 at 3.86 Å)"}, "lowest_mixture_of_other_formulas": [{"formula": "K2PbBi", "space_group": "Pbcm", "share_of_atoms": 0.667, "formation_energy_eV_per_atom": -0.459, "structure_is_by_analogy": true}, {"formula": "Ba11Bi10", "space_group": "Immm", "share_of_atoms": 0.269, "formation_energy_eV_per_atom": -1.142, "structure_is_by_analogy": true}, {"formula": "Ba2Bi3", "space_group": "Immm", "share_of_atoms": 0.064, "formation_energy_eV_per_atom": -0.952, "structure_is_from": "the Materials Project"}], "energy_above_that_mixture_meV_per_atom": 12}, "structure": {"cell": {"a": 5, "b": 10.104, "c": 9.482}, "sites": [["K", "2a", 0, 0.1883, 0], ["K", "2b", 0.5, 0.0806, 0.3253], ["Ba", "2a", 0, 0.4333, 0.4106], ["Pb", "2b", 0.5, 0.2981, 0.7426], ["Bi", "2a", 0, 0.144, 0.6085], ["Bi", "2b", 0.5, 0.4144, 0.1271]], "relaxed_in": "r²SCAN+rVV10", "before_relaxation": {"source": "a calculated one from the Alexandria database", "space_group": "Pmc2_1", "cell": {"a": 5.213, "b": 10.358, "c": 9.322}, "sites": [["K", "2a", 0, 0.1792, 0], ["K", "2b", 0.5, 0.0822, 0.3253], ["Ba", "2a", 0, 0.4359, 0.3944], ["Pb", "2b", 0.5, 0.3074, 0.7308], ["Bi", "2a", 0, 0.1535, 0.6062], ["Bi", "2b", 0.5, 0.4055, 0.1054]]}}, "notes_on_the_results": {"notes": ["DFT reaches this structure both by itself and after a learned potential has taken the relaxation's first steps. No distortion of lower symmetry was looked for, except any that an order of spins or orbitals brings, so the crystal may be unstable against one.", "The values with spin–orbit coupling rest on a further run, with no atom moved. All the others leave it out. Its states at the Fermi level have no value with spin–orbit coupling, since the mesh of k-points doesn't resolve so few.", "With a gap as narrow as this crystal's, r²SCAN+rVV10 can put the wrong valley lowest, as it does in Ge.", "No moments survive from a start with parallel spins.", "The band gap is indirect, from a point near k = (0.17, 0.5, 0) to a point near k = (0, 0.13, 0.25). The least direct gap lies at a point near k = (0.22, 0.45, 0.01). Here k is in the reciprocal axes of the conventional cell.", "With spin–orbit coupling it has no gap, as the valence and conduction bands overlap by at least 0.20 eV."], "on_the_method": {"known_error": "On compounds with a large volume per atom in our tests, it missed measured formation enthalpies by 0.06 eV per atom and volumes by 1.7% on average. Its competing phases and elements may have used any of our builds. Put on one zero, their energies agreed within 0.13 meV per atom in nine of ten, but about one magnetic run in fifty ended in another state."}}, "run_times": {"relaxation_and_ground_state": ["The learned potential PET-MAD, first guess at the structure, which DFT may not use (12 atoms): 11 s on 4 vCPUs (AMD EPYC).", "r²SCAN+rVV10 single point, 5 runs (12 atoms, 24 k-points): from 10 s (light settings) to 41 s (spin-polarised) on 4 vCPUs (Intel Xeon), summing to 2.1 min.", "r²SCAN+rVV10 relaxation, 3 runs (12 atoms): from 16 s (90 k-points, 2 steps) to 40 s (54 k-points, 7 steps) on 16 vCPUs (Intel Xeon), summing to 73 s.", "r²SCAN+rVV10 single point with band energies, 4 runs (12 atoms, 54 k-points): from 19 s (bands at 48 k-points) to 32 s (bands at 91 k-points) on 16 vCPUs (Intel Xeon), summing to 95 s.", "r²SCAN+rVV10+SOC single point with band energies (12 atoms, 24 k-points, bands at 17 k-points): 42 s on 16 vCPUs (Intel Xeon).", "r²SCAN+rVV10+SOC single point with density of states (12 atoms, 54 k-points, 432-point k-mesh for the density of states): 2.5 min on 16 vCPUs (Intel Xeon).", "Together these used 1.8 vCPU-hours."]}}